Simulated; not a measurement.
{"formula": "MnAl2Te4", "space_group": "I-42m", "property": "lattice thermal conductivity", "of": {"temperature_K": 600}, "method": {"name": "the phonons' Boltzmann equation with three-phonon, four-phonon and isotope scattering but none by spins, and wave-like tunnelling between branches, on forces from r²SCAN+rVV10", "program": "The DFT code, phono3py 4.13 and FourPhonon 1.3, with our own scripts for the force constants", "known_error": "In our test of r²SCAN near 300 K on 44 crystals that are bonded in three dimensions, it lay typically 13% above single crystals' measured values and 50% above polycrystals', and one in ten was off by a factor of 2. None of those was a metal or a magnet, or held hydrogen."}, "notes": ["The crystal is taken as perfectly ordered, and any mixing of its elements on one kind of site, as in a solid solution, would usually lower the conductivity, and greatly if their masses differ widely.", "The conductivity is a mean over directions, for the perfect lattice as it is at 0 K, whether or not that survives to this temperature.", "The force constants were fitted to the forces in 72 randomly displaced supercells, with Born charges found by perturbation theory with PBEsol+U, on the crystal as relaxed in that, with a U of 3.9 eV on Mn.", "The strongest bonds set the cubic forces' share, which says little of a loosely held atom.", "The carriers' medians are weighted by the heat that each mode carries, and that of the free path needn't be the product of the other two. These medians follow whichever modes still carry the heat, so more scattering can raise them.", "Branches are counted from the lowest at each wavevector.", "The phonons' mesh has 1,690 wavevectors, and a listed mode's share of the heat is that of all its equivalent wavevectors together. The modes nearest Γ also stand for the longer waves that the mesh misses, so their shares, and those of the lowest frequencies, depend on the mesh. The four-phonon rates are sampled at random, so the lifetime and share of a mode that is scattered mostly that way can be far off.", "Tunnelling between branches is in the conductivity, and is left out of the shares of the heat and of the medians.", "The grains' walls are taken to scatter every phonon. The values by axis within one grain have the bulk crystal's tunnelling.", "The heat capacity and the diffusivity too are the vibrations' alone.", "Wavevectors q are in the reciprocal axes of the conventional cell.", "The values leave out spin–orbit coupling.", "The remaining notes are on the crystal's structure and ground state.", "A real form can lie above another if it is made at high pressure or temperature. DFT can also misrank two forms, as r²SCAN puts rutile above anatase, and hcp Co above bcc.", "Without a U, the gap in r²SCAN+rVV10 of a compound with moments on an open d shell can be several times too narrow.", "With spin–orbit coupling a gap in r²SCAN+rVV10 is usually too narrow, so it needn't be nearer the real one than the gap without.", "r²SCAN+rVV10 can choose the wrong magnetic order, or give one to a crystal that really has none."], "caution": "The crystal's structure or ground state is in some doubt; see the notes after the results.", "structure": {"cell": {"a": 5.928, "c": 12.443}, "sites": [["Mn", "2a", 0, 0, 0], ["Al", "4d", 0, 0.5, 0.25], ["Te", "8i", 0.2306, 0.2306, 0.3783]], "relaxed_in": "r²SCAN+rVV10", "starting_structure": "a calculated one from the Materials Project"}, "values": {"conductivity_W_per_m_K": 3.0, "conductivity_by_axis_W_per_m_K": {"a": 3.5, "b": 3.5, "c": 1.8}, "isotopically_pure_conductivity_W_per_m_K": 3.0, "conductivity_in_100_nm_grains_W_per_m_K": 2.1, "conductivity_by_axis_within_one_100_nm_grain_W_per_m_K": {"a": 2.6, "b": 2.6, "c": 1.2}, "frequency_below_which_heat_is_carried_in_100_nm_grains_cm-1": {"50%": 45, "90%": 85}, "percent_of_heat_by_the_lowest_three_branches_in_100_nm_grains": 62, "lattice_thermal_diffusivity_mm2_per_s": 2.3, "isochoric_heat_capacity_MJ_per_m3_K": 1.3, "heat_carriers": {"median_free_path_nm": 28, "median_speed_km_per_s": 1.7, "median_lifetime_ps": 15, "percent_of_heat_capacity_that_carries_half_the_heat": 2.3}, "frequency_below_which_heat_is_carried_cm-1": {"50%": 37, "90%": 80}, "percent_of_heat_by_frequency_cm-1": {"0 to 20": 19, "20 to 40": 37, "40 to 60": 19, "60 to 80": 15, "80 to 100": 4, "100 to 120": 1, "120 to 140": 1, "over 140": 4}, "percent_of_heat_by_branch": {"1": 26, "2": 26, "3": 19, "4": 4, "5": 4, "6": 5, "7 to 21": 15}, "modes_that_carry_the_most_heat": [{"branch": 3, "at": "q = (1/13, 0, 0)", "equivalent_wavevectors": 4, "frequency_cm-1": 14, "speed_km_per_s": 3.3, "lifetime_ps": 84, "percent_of_heat": 2.4}, {"branch": 2, "at": "q = (1/13, 0, 0)", "equivalent_wavevectors": 4, "frequency_cm-1": 11, "speed_km_per_s": 2.5, "lifetime_ps": 120, "percent_of_heat": 2.0}, {"branch": 3, "at": "q = (1/13, 0, 1/5)", "equivalent_wavevectors": 8, "frequency_cm-1": 23, "speed_km_per_s": 3.2, "lifetime_ps": 33, "percent_of_heat": 1.8}, {"branch": 1, "at": "q = (1/13, 0, 0)", "equivalent_wavevectors": 4, "frequency_cm-1": 9, "speed_km_per_s": 2.0, "lifetime_ps": 160, "percent_of_heat": 1.7}, {"branch": 2, "at": "q = (1/13, 0, 1/5)", "equivalent_wavevectors": 8, "frequency_cm-1": 17, "speed_km_per_s": 2.4, "lifetime_ps": 56, "percent_of_heat": 1.7}, {"branch": 1, "at": "q = (1/13, 0, 1/5)", "equivalent_wavevectors": 8, "frequency_cm-1": 11, "speed_km_per_s": 1.6, "lifetime_ps": 110, "percent_of_heat": 1.5}, {"branch": 1, "at": "q = (2/13, 1/13, 0)", "equivalent_wavevectors": 8, "frequency_cm-1": 17, "speed_km_per_s": 2.7, "lifetime_ps": 55, "percent_of_heat": 1.5}, {"branch": 3, "at": "q = (1/13, 1/13, 1/5)", "equivalent_wavevectors": 8, "frequency_cm-1": 30, "speed_km_per_s": 3.5, "lifetime_ps": 25, "percent_of_heat": 1.4}], "heat_capacity_weighted_anharmonic_linewidth_percent_of_frequency": 2.0, "that_linewidth_without_four_phonon_scattering_percent": 1.0, "cubic_forces_at_classical_thermal_displacements_percent_of_harmonic": 27, "four_phonon_percent_of_heat_carrying_phonons_scattering": 20, "tunnelling_percent_of_conductivity": 3}, "ground_state": {"method": "r²SCAN+rVV10", "program": "dft", "energy_above_hull_meV_per_atom": 10, "magnetic_order": "antiferromagnetic"}, "notes_on_the_results": {"notes": ["The forces are those of the antiferromagnetic state that was calculated, at 0 K. Its spins then have less symmetry than the crystal, so the fit averages the force constants over their domains, and misses the harmonic forces by 0.8%. Heat that the spins carry is left out, and so is their scattering of phonons. That scattering would lower the lattice's part, above all where the spins are disordered. In our test at 300 K, MnF₂, MnO and MnTe, and NiO and Fe₂O₃ with a U, came out at 0.7 to 1.4 times their measured conductivities, but Cr₂O₃ at 3.4 times.", "The conductivity would be 30% higher without four-phonon scattering, and 2% lower in the relaxation-time approximation.", "Our own correction for the longest sound waves, which phono3py's mesh samples poorly, gives 7% of the conductivity.", "Tunnelling isn't calculated again for the mean values without four-phonon scattering, with one isotope of each element and in grains, but is held at 0.09 W/(m K).", "By the fitted force constants, the lowest optical mode at Γ is 62 cm⁻¹, moving the atoms mostly perpendicular to c, with 81% of its kinetic energy on Te and 10% on Mn; and the lowest mode of the waves that double the cell, at q = (1/2, 1/2, 0), is 38 cm⁻¹, with 76% of its kinetic energy on Te and 19% on Mn. Under 40 cm⁻¹ the fit can be off by tens of cm⁻¹, and can hide a weak instability.", "A separate calculation of its harmonic spectrum, by frozen waves, found no imaginary mode at its own wavevectors.", "The remaining notes are on the crystal's structure and ground state.", "The crystal lies 10 meV per atom above another structure of this formula, one built by analogy with a form of MnIn₂Te₄, in space group I-4."]}, "run_times": {"this_property": ["Drawing of randomly displaced supercells: 1 s on 4 vCPUs (Intel Xeon).", "r²SCAN+rVV10 single point, 76 runs (spin-polarised): from 20 s (56 atoms, 3 k-points) to 1.9 min (70 atoms, 12 k-points) on 16 vCPUs (AMD EPYC), summing to 52 min.", "PBEsol+U single point (14 atoms, 24 k-points, spin-polarised): 18 s on 4 vCPUs (AMD EPYC).", "PBEsol+U single point (14 atoms, 98 k-points, spin-polarised): 16 s on 16 vCPUs (AMD EPYC).", "PBEsol+U relaxation (14 atoms, 24 k-points, spin-polarised, 5 steps): 14 s on 16 vCPUs (AMD EPYC).", "PBEsol+U single point with band energies, 3 runs (14 atoms, 98 k-points, spin-polarised): from 21 s (bands at 15 k-points) to 36 s (bands at 64 k-points) on 16 vCPUs (AMD EPYC), summing to 80 s.", "PBEsol+U DFPT permittivity and Born charges with their ground state (14 atoms, 64 k-points, 600-point k-mesh for the field's response in a reduced basis, spin-polarised): 18 min on 32 vCPUs (Intel Xeon).", "phono3py and FourPhonon, phonon Boltzmann transport with three-phonon scattering and randomly sampled four-phonon processes, after a fit of force constants to given forces (7 atoms, 1,690 three-phonon q-points): 5.7 min on 16 vCPUs (AMD EPYC).", "Together these used 26 vCPU-hours."]}}